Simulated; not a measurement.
{"formula": "Mg2Si2As3P", "space_group": "C2", "property": "point defect", "of": {"defect": "Al on Si's site"}, "method": {"name": "HSE06 supercell at one k-point, with the atoms held where r²SCAN left them after a search in PBEsol, and corrected for its size", "program": "VASP 6.6.1, with our DFT code for the band gap and the permittivities, and pydefect 0.10.1 for the correction"}, "notes": ["Charges from +1 to −1 were calculated, in a supercell of 48 atoms whose images lie 10.7 Å apart. There, at one mean-value k-point, away from Γ, VASP relaxed ten defect structures with PBEsol, and then, with r²SCAN, the best at each charge that the defect held. A relaxation stops, often at its first step in the second functional, once it is predicted to gain under 4 meV more in the first or 8 meV in the second, and that gain is counted. One that runs out of steps may have up to 50 meV left. The size correction (after Kumagai and Oba) uses a static permittivity of 10.6 to 10.9 by axis.", "Only the nearest neighbours are listed, so longer bonds may be left out.", "A shallow level's depth isn't the hybrid's own, since the model takes its mass and permittivity from the study in r²SCAN.", "The remaining notes are on the crystal's structure and ground state.", "The gap in r²SCAN is typically 20 to 30% too narrow, by our tests."], "caution": "Some of these results are doubtful; see the notes after them.", "values": {"host_band_gap_eV": 1.84, "stable_charges": [0, -1], "transition_levels": [{"charges": "0/-1", "above_valence_band_eV": 0.04, "below_conduction_band_eV": 1.79, "kind": "shallow acceptor"}]}, "structure": {"cell": {"a": 12.021, "b": 5.885, "c": 5.848, "beta": 118.53}, "sites": [["Mg", "4c", 0.1212, 0, 0.8647], ["Si", "4c", 0.123, 0.4879, 0.3784], ["As", "2a", 0, 0.7034, 0], ["As", "4c", 0.2501, 0.7409, 0.7149], ["P", "2b", 0, 0.2853, 0.5]], "relaxed_in": "r²SCAN", "starting_structure": "a calculated one from the Open Quantum Materials Database"}, "ground_state": {"method": "r²SCAN", "program": "our DFT code", "energy_above_hull_meV_per_atom": 2, "magnetic_order": "none"}, "notes_on_the_results": {"notes": ["VASP then ran HSE06 on three of the defect's structures and on the perfect cell, with the atoms held. Those are the states that were stable in r²SCAN or might become so, and the hybrid hasn't tested any other charge. The valence-band top is the perfect cell's highest level, moved by r²SCAN's step from its k-point to the true top, and the gap of 1.8 eV is HSE06's by our DFT code.", "As the Fermi level rises through the gap, the defect's charge goes from 0 to −1. (0/−1) is shallow: no deeper state of its hole was found, and a hydrogen-like model with a calculated band mass of 0.35 free-electron masses binds it by roughly 0.042 eV. No positive state was found to be stable in the gap (though the crossing (+1/−1) lies only 0.09 eV inside the valence band).", "Counting from the valence-band top, the study from r²SCAN's energies, in the same gap, has (0/−1) shallow, about 0.042 eV from the valence-band top by a hydrogen-like model.", "At a charge of −1, it has 1 P at 2.35 Å and 3 As at 2.43 Å, where Si had 1 P at 2.26 Å and 3 As at 2.36 Å.", "In HSE06 some of the charge is in a band at a charge of 0, so that state is left out.", "These further numbers aren't settled. A state at a charge of 0 isn't counted, since some of the charge is in a band. If it is counted, then by HSE06's own states, at +1, 0 and −1, (0/−1) lies 0.17 eV above the valence-band top. The energy of so spread a hole depends on the cell. At its one k-point, the perfect crystal's highest filled level lies 0.21 eV below the valence-band top, and the hole gains up to 0.12 eV by exchange with itself."], "on_the_method": {"known_error": "Only two deep acceptors' levels were checked, which were 0.06 and 0.13 eV deeper than measured."}}, "run_times": {"this_property": ["Our DFT code, r²SCAN single point (8 atoms, 60 k-points): 12 s on 4 vCPUs (Intel Xeon Platinum 8259CL).", "Our DFT code, HSE06 single point with band energies (8 atoms, 60 k-points, bands at 4 k-points): 65 s on 16 vCPUs (AMD EPYC).", "Our DFT code, r²SCAN single point with band energies (8 atoms, 5×5×5 k-mesh, bands at 4 k-points): 11 s on 4 vCPUs (AMD EPYC).", "Our DFT code, r²SCAN DFPT Γ-point phonons, permittivity and Born charges with their ground state (8 atoms, 75 k-points, further k-points of its own for the field's response): 75 s on 4 vCPUs (Intel Xeon 6975P-C).", "pydefect, finite-size charge corrections, 11 runs: 2 s each on 4 vCPUs, summing to 22 s.", "Its runs, timed or not, include those on the perfect crystal, and the semilocal search for the defect's structures."]}}